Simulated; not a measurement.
{"formula": "Pd12ZnBi3", "space_group": "P4/mmm", "property": "optical response and colour of a metal", "method": {"name": "r²SCAN", "program": "dft", "known_error": "In our tests on 21 metals, its reflectance near 633 nm missed the measured one by 4 percentage points in the median, but by 19 to 28 in copper, TiN and AuAl₂, and in an earlier test by 38 in VN."}, "notes": ["The spectrum is that of independent particles, without local fields or spin–orbit coupling. The free electrons' damping isn't calculated, but taken as 0.1 eV. The transitions between bands are smeared by 0.1 eV, and their lifetimes, which would smooth peaks and dips, are left out.", "A reflectance is a flat surface's at normal incidence, and the colour is that of its mirror reflection in daylight. They and ε are means over polarisations. The film is free-standing and has that mean ε, and the sunlight is AM1.5G. The sphere is far smaller than the wavelength, and a value for a range is a mean over photon energy.", "The lowest plasmon is taken as the first energy at which ε₁ rises through zero with an ε₂ under 2, or under 5 if that zero is sharp."], "values": {"unscreened_plasma_energy_of_free_electrons_eV": 2.36, "least_unscreened_plasma_energy_over_polarisations_eV": 1.72, "polarisation_of_plasmon_and_onset": "across c", "lowest_plasmon_eV": null, "interband_onset_eV": null, "reflectance_percent": {"450 nm": 65, "550 nm": 67, "633 nm": 65, "650 nm": 64}, "permittivity_at_633_nm": {"ε1": -2.7, "ε2": 39}, "interband_ε2": {"0.5 eV": 43, "0.75 eV": 48, "1 eV": 47, "1.25 eV": 44, "1.5 eV": 42, "2 eV": 39, "3 eV": 13, "5 eV": 6.7}, "plasmonic_quality_−ε1/ε2_at_633_nm": 0.07, "colour_CIELAB": {"L*": 85, "a*": -1, "b*": 1, "C*": 2}, "sunlight_absorbed_by_an_opaque_piece_percent": 36, "daylight_through_a_10_nm_film_percent": 13, "width_of_hyperbolic_range_eV": 0.0, "absorption_of_a_small_sphere_in_water_um2_per_um3": {"400 to 700 nm": 12, "700 to 1350 nm": 3.0}, "mean_interband_ε2_from_800_to_2500_nm": 45}, "structure": {"cell": {"a": 4.065, "c": 16.018}, "sites": [["Pd", "1a", 0, 0, 0], ["Pd", "1b", 0, 0, 0.5], ["Pd", "2g", 0, 0, 0.2476], ["Pd", "4i", 0, 0.5, 0.1139], ["Pd", "4i", 0, 0.5, 0.3719], ["Zn", "1c", 0.5, 0.5, 0], ["Bi", "1d", 0.5, 0.5, 0.5], ["Bi", "2h", 0.5, 0.5, 0.2353]], "relaxed_in": "r²SCAN", "starting_structure": "a calculated one from the Alexandria database"}, "ground_state": {"method": "r²SCAN", "program": "dft", "energy_above_hull_meV_per_atom": 3, "magnetic_order": "none"}, "notes_on_the_results": {"notes": ["The free electrons' plasma energy is 2.36 eV (2.6 across c and 1.7 along c). The plasmon is given for light polarised across c, where the crystal conducts best. That polarisation's ε₁ first rises through zero at 0.38 eV, but with an ε₂ of 60 that is too damped to count as a plasmon. That polarisation has no plasmon up to 24 eV.", "For light polarised across c, the ε₂ of the transitions between bands is already over 1 at 0.3 eV, the lowest energy that is looked at, so no onset is given.", "The absorption of a small sphere of it in water has no strong, clear peak between 0.5 and 5 eV, but rises to 70 μm² per μm³ by 5 eV. The sphere's plasmon needs ε₁ near −3.5 and a small ε₂.", "From 1.76 eV to 1.92 eV, ε₁ is negative for one polarisation and positive for another, and that is the widest of several such stretches. But to count as hyperbolic it has to be larger in size than ε₂ in both, and no such range is 0.05 eV wide. Within that stretch it comes nearest at 1.89 eV, where ε is −0.93 + 38i across c and 1.3 + 39i along c."]}, "run_times": {"this_property": ["r²SCAN single point with independent-particle optics (16 atoms, 256 k-points, 128-point k-mesh for the optics, 281 bands, k·p interpolation between the k-points): 4.2 min on 4 vCPUs (AMD EPYC)."]}}